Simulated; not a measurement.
{"formula": "YbAm2NbO6", "space_group": "P2_1/c", "property": "relaxed structure and formation energy", "method": {"name": "r²SCAN", "program": "dft", "known_error": "On compounds of Pa to Cm in our tests, with or without rVV10, it missed over 50 measured formation enthalpies by 0.07 to 0.08 eV per atom and 147 volumes by 2.2% on average."}, "notes": ["One compound that might be among its lowest competing phases, Yb₅Am₁₁O₂₄ (structure by analogy, space group P1, with 40 atoms in its primitive cell), went uncalculated, so the energy above the hull may be too low.", "DFT took every step of the relaxation. No distortion of lower symmetry was looked for, except any that an order of spins or orbitals brings, so the crystal may be unstable against one.", "The hull is built from a list of measured and predicted phases of these elements, in the same method. Most of those were relaxed by a learned potential and then loosely by DFT, which in a few left the potential's cell as it was.", "In our tests the cohesive energies of 22 transition metals missed by 0.4 eV per atom on average, and a compound carries its elements' errors in proportion.", "In our tests the cohesive energies of Th to Cm missed by up to 1 eV per atom.", "The density takes Am's mass number as 243.", "A label such as O1 counts that element's sites, in the structure's order.", "Our list of phases has no other structure of this formula, so none was compared.", "Nearly all the compounds of Am from which the hull is built are copies of like elements' compounds, so a missing competing phase is likelier than usual.", "r²SCAN binds trivalent Yb too weakly, by about 0.6 eV for each Yb atom beyond its usual error, and divalent YbCl₂ by 0.4, in our tests against measurement. It also puts Yb's filled 4f levels too high, which narrows the gap of a compound of divalent Yb or closes it.", "A partly filled 5f shell has several states in r²SCAN, and a calculation can end in one that is up to 0.1 eV per atom above the lowest, with another gap and another ranking of the magnetic orders. In our tests against measurement, r²SCAN bound trivalent americium too weakly, by about 0.8 eV for each Am atom, and tetravalent by 0.4. So it can make americium divalent where it really isn't.", "The moments on americium are the spins alone, without the orbital moment. In trivalent americium, the usual kind, the orbital moment cancels the spin, so americium may really have no moment.", "Americium has no stable isotope, so this crystal is radioactive.", "Its gap is called direct or indirect in the zone of the magnetic cell, which is twice as large as the crystal's primitive cell and folds its bands. r²SCAN puts the filled 5f levels of americium too high and the empty ones too low, so the real gap may be much wider than r²SCAN's, as it was by 1.5 to 2 eV in our tests of three dioxides.", "r²SCAN can choose the wrong magnetic order, or give one to a crystal that really has none."], "caution": "Some of these results are doubtful; see the notes after them.", "values": {"formation_energy_eV_per_atom": -3.215, "energy_above_hull_meV_per_atom": 0, "cohesive_energy_eV_per_atom": 6.22, "band_gap_eV": 0.11, "gap_is_direct": false, "least_direct_gap_eV": 0.13, "density_g_per_cm3": 10.21, "volume_Å3_per_atom": 13.8, "magnetic_order": "antiferromagnetic", "kind_of_order_is_decided_in_this_method": true, "net_moment_μB_per_formula_unit": 0.0, "dimensions_of_bonding": 3, "is_polar": false, "nearest_neighbours_Å": {"Nb–O": 2.01, "Yb–O": 2.25, "Am–O": 2.42}, "neighbours": {"Yb": "6 O (2 at 2.25, 2 at 2.26 and 2 at 2.27 Å) [YbO₆ octahedron]", "Am": "8 O at 2.42 to 2.97 Å [1 more O at 3.41 Å]", "Nb": "6 O (2 at 2.01 and 4 at 2.02 Å) [NbO₆ octahedron]", "O1": "1 Nb at 2.02 Å, 1 Yb at 2.26 Å and 2 Am at 2.42 and 2.53 Å", "O2": "1 Nb at 2.01 Å, 1 Yb at 2.25 Å and 3 Am (1 at 2.44, 1 at 2.68 and 1 at 2.93 Å)", "O3": "1 Nb at 2.02 Å, 1 Yb at 2.27 Å and 3 Am (1 at 2.46, 1 at 2.65 and 1 at 2.97 Å)"}, "shortest_distances_of_other_pairs_Å": {"Yb–Am": 3.33, "Am–Nb": 3.34, "Am–Am": 3.98}, "lowest_mixture_of_other_formulas": [{"formula": "Am3NbO7", "space_group": "Cmcm", "share_of_atoms": 0.44, "formation_energy_eV_per_atom": -3.226, "structure_is_by_analogy": true}, {"formula": "Yb3NbO6", "space_group": "R-3", "share_of_atoms": 0.333, "formation_energy_eV_per_atom": -3.395, "structure_is_by_analogy": true}, {"formula": "Am2O3", "space_group": "Ia-3", "share_of_atoms": 0.2, "formation_energy_eV_per_atom": -3.215}, {"formula": "Nb", "share_of_atoms": 0.027}], "energy_above_that_mixture_meV_per_atom": -21}, "structure": {"cell": {"a": 5.722, "b": 5.901, "c": 9.962, "beta": 124.86}, "sites": [["Yb", "2a", 0, 0, 0], ["Am", "4e", 0.2655, 0.0536, 0.7482], ["Nb", "2d", 0.5, 0, 0.5], ["O", "4e", 0.1607, 0.0345, 0.266], ["O", "4e", 0.2723, 0.6915, 0.0531], ["O", "4e", 0.3731, 0.2205, 0.0597]], "relaxed_in": "r²SCAN", "before_relaxation": {"source": "a guess, made by putting other elements into another crystal's structure, with its cell estimated from like compounds, by learned potentials and a fit to DFT's volumes", "space_group": "P2_1/c", "cell": {"a": 5.802, "b": 5.938, "c": 10.095, "beta": 125}, "sites": [["Yb", "2a", 0, 0, 0], ["Am", "4e", 0.2633, 0.0532, 0.7493], ["Nb", "2d", 0.5, 0, 0.5], ["O", "4e", 0.16, 0.0366, 0.2642], ["O", "4e", 0.268, 0.6902, 0.0525], ["O", "4e", 0.372, 0.2159, 0.0578]]}}, "notes_on_the_results": {"notes": ["Through its 6 O, Yb shares faces with 2 Am, edges with 4 Am, and corners with 2 Am and 6 Nb. Through its 8 O, Am shares faces with 1 Yb and 1 Nb, edges with 2 Yb, 4 Am and 2 Nb, and corners with 1 Yb, 6 Am and 1 Nb. Through its 6 O, Nb shares faces with 2 Am, edges with 4 Am, and corners with 6 Yb and 2 Am.", "The formation energy is relative to fcc Yb, distorted double hcp Am (antiferromagnetic in r²SCAN, unlike the real metal), bcc Nb and O₂ molecules.", "The relaxed crystal is itself among the listed phases, one built by analogy with a form of Sr₂YbNbO₆.", "Its bands and formation energy have no values with spin–orbit coupling, since the further runs for that didn't find the crystal's magnetic state again. Those runs have no gap, with the coupling or without it."]}, "run_times": {"relaxation_and_ground_state": ["r²SCAN single point (20 atoms, 36 k-points, spin-polarised): 4.7 min on 4 vCPUs (Intel Xeon).", "r²SCAN single point, 25 runs (spin-polarised): from 1.7 min (20 atoms, 72 k-points, light settings) to 54 min (40 atoms, 32 k-points, light settings) on 16 vCPUs, summing to 5.1 h.", "r²SCAN single point (40 atoms, 168 k-points, spin-polarised): 80 min on 32 vCPUs (Intel Xeon).", "r²SCAN relaxation (20 atoms, 150 k-points, spin-polarised, 8 steps): 14 min on 16 vCPUs (Intel Xeon).", "r²SCAN single point with band energies, with its SCF unconverged, 2 runs (40 atoms, 168 k-points, spin-polarised): 18 min (bands at 96 k-points) and 36 min (bands at 32 k-points) on 16 vCPUs (Intel Xeon).", "r²SCAN single point with band energies, 3 runs (40 atoms, spin-polarised): from 15 min (24 k-points, bands at 15 k-points) to 30 min (168 k-points, bands at 32 k-points) on 16 vCPUs (Intel Xeon), summing to 71 min.", "r²SCAN+SOC single point with band energies, with its SCF unconverged (40 atoms, 24 k-points, bands at 15 k-points): 48 min on 16 vCPUs (Intel Xeon).", "r²SCAN+SOC single point with band energies (40 atoms, 24 k-points, bands at 15 k-points): 22 min on 32 vCPUs (Intel Xeon).", "Together these used 186 vCPU-hours."]}}